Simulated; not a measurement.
{"formula": "Ca2CrN2", "space_group": "C2/m", "property": "magnetocrystalline anisotropy and orbital moments", "method": {"name": "r²SCAN with spin–orbit coupling, in the projected form, by second variation, summed by tetrahedra", "program": "dft", "known_error": "On 20 ferromagnetic metals in our tests, given their measured structures and orders, it had the measured easy direction for 16 and the anisotropy constant within a factor of two for 10, but another order can reverse its sign. r²SCAN has no unique form for spins that can tilt. On 60 random magnets with small cells, in the DFT code but with smearing, older PAW data and coarser k-meshes, the spin–orbit part in its multicollinear form, which we trust less, differed from the projected form's by a median of 21%, and had the other sign for 6. In the projected form, second variation came within 10% of self-consistent runs for 56 of the 58 of those that had both."}, "notes": ["The anisotropy is for 0 K, and includes the dipolar energy. We haven't tested the orbital moments against measurements.", "An element's sites are numbered as they come in the structure.", "The remaining notes are on the crystal's structure and ground state.", "r²SCAN can give a metal moments that are too large, or that the real one lacks, and can choose the wrong order.", "r²SCAN puts the magnetic metals Cr, Fe and Co too low in energy beside many of their compounds, so this crystal's energy above the hull may be too high."], "caution": "The crystal's structure or ground state is in some doubt; see the notes after the results.", "structure": {"cell": {"a": 10.91, "b": 5.001, "c": 6.526, "beta": 119.14}, "sites": [["Ca", "4i", 0.0317, 0, 0.2732], ["Ca", "4i", 0.3226, 0, 0.8818], ["Cr", "4i", 0.3671, 0, 0.3704], ["N", "4i", 0.1951, 0, 0.1331], ["N", "4i", 0.4894, 0, 0.7057]], "relaxed_in": "r²SCAN", "starting_structure": "a calculated one from the Alexandria database"}, "values": {"anisotropy_constant_MJ_per_m3": 0.088, "anisotropy_energy_meV_per_magnetic_atom": 0.043, "easy_axis": "b", "hard_axis": "[1 0 0.93]", "direction_is_clear_of_the_k_point_error": true, "orbital_moments_μB": {"spins along b": {"Cr": -0.018}, "spins along [−0.06 0 1]": {"Cr": -0.011}}}, "ground_state": {"method": "r²SCAN", "program": "dft", "energy_above_hull_meV_per_atom": 117, "magnetic_order": "antiferromagnetic"}, "notes_on_the_results": {"notes": ["In the calculated order, spins are opposed in all of the Cr–Cr pairs at 2.55 Å. The real crystal's pattern can be another.", "Spin–orbit coupling is added to the collinear state by second variation. In r²SCAN the spin moments within atomic spheres are Cr ±0.85, N1 ±0.08 μB.", "The easiest direction is b. Spins along [−0.06 0 1] cost 0.043 meV per magnetic atom more, and along [1 0 0.93], the hardest, 0.113. The barrier between the first two is K = 0.088 MJ/m³.", "In meV per magnetic atom, the energy along [−0.06 0 1] less that along b is made of +0.042 from spin–orbit coupling in second variation with smearing, +0.000 from removing the smearing and +0.000 from the dipolar fields between the atoms (without a sample's shape). Half the change in each element's spin–orbit energy is Ca +0.001, Cr +0.041, N +0.000. That splits what two elements cause together equally between them, and would add up to the first part if second order were exact.", "Orbital moments are means over a site's atoms, projected on orthogonalised (Löwdin) atomic orbitals, in second variation, and positive where parallel to the atom's spin.", "The dipolar part is summed over the spin density of the run without spin–orbit coupling. It leaves out each atom's field on itself, taking an atom to be all the points that lie nearest to it. With touching spheres as the atoms, it would be +0.001 meV per magnetic atom, in place of +0.000.", "In its projected form, r²SCAN sees the spin density only along the direction that is being tested, so a tilt of the spins away from that direction has no exchange field.", "The finest k-mesh has 2,048 points. The directions' energies are summed on it by tetrahedra, which have no smearing but converge more slowly with the k-mesh. The density, the spin and orbital moments and the elements' shares have a Gaussian smearing of 0.1 eV. The PAW data and the cutoff, of 561 eV, are the defaults of the DFT code.", "The remaining notes are on the crystal's structure and ground state.", "The ground state's bands, in r²SCAN, touch or overlap only slightly, and that functional can close a real gap."]}, "run_times": {"this_property": ["r²SCAN single point (10 atoms, 256 k-points, spin-polarised): 65 s on 4 vCPUs (Intel Xeon).", "NumPy and SciPy, dipolar sum over the spin density: 7 s on 4 vCPUs (Intel Xeon).", "r²SCAN single point with force-theorem magnetic anisotropy, continued from the converged state, 2 runs (10 atoms, 256 k-points, spin-polarised): 97 s and 8.8 min (2,048-point k-mesh for the non-self-consistent bands) on 4 vCPUs (Intel Xeon).", "Together these used 46 vCPU-minutes."]}}